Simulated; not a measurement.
{"formula": "Pu2ClF4", "space_group": "R-3m", "property": "orbital make-up of the electronic states", "method": {"name": "r²SCAN+U (U = 1 eV on Pu), with Löwdin's projections of the states", "program": "dft", "known_error": "We haven't tested it with a U on an f shell, and without a U another choice of orbitals often changes a share by 10 to 60% of itself, and typically moves a centre by 0.1 eV, or by 0.3 for an early metal's d and 0.7 for a metal's p."}, "notes": ["The DFT code projects the states on free atoms' orbitals, made orthogonal by Löwdin's method, and our own script averages over energy, so counts and shares are approximate.", "A shell's centre is the mean energy of the middle 80% of its filled states, over all its element's atoms, and its marks are the means around their 10% and 90% points. Its count includes its share of the bonds, so a formally empty shell has one too.", "What a shell has below the lowest energy that is counted, as in the 2s bands of N, O and F, is left out, so its count can be short.", "Energies are from the Fermi level, and states are counted down to −12 eV. A shell may have gaps between its marks, so its centre is a mean and needn't be a level. Weight in a distant band can pull a mark far out, and the centre too.", "The U lowers the filled states of the shell that it acts on and raises the empty ones, so these figures depend on its size.", "In reality the 5f states of Pu are much changed by spin–orbit coupling and by correlation, which are left out, so their figures are only a rough guide.", "Densities of states are of both spins, and are converged to about 5%, except beside narrow peaks and in dips. Those at the Fermi level are averaged over about 0.1 eV, so beside a steep edge they take in its tail.", "The rest of the states lies in shells that aren't named, such as most elements' outer s, or in no orbital, as between the atoms. Most metals' empty p shells aren't projected on, so their neighbours' counts and shares take in part of that weight.", "The d shell of Pu is wide enough to take in part of the neighbours' states, so its weight in the filled states and at the Fermi level can be too high.", "The remaining notes are on the crystal's structure and ground state.", "The ground state's moments on plutonium are the spins alone, without the orbital moments that spin–orbit coupling brings. The real moments on plutonium, and their order, may be quite different, and in many such metals they vanish.", "r²SCAN+U can choose the wrong magnetic order, or give one to a crystal that really has none."], "caution": "The crystal's structure or ground state is in some doubt; see the notes after the results.", "values": {"filled_shells": {"Pu 6d": {"electrons_per_atom": 0.8, "centre_eV": -7.9, "lower_mark_eV": -8.9, "upper_mark_eV": -5.1}, "Pu 5f": {"electrons_per_atom": 5.6, "centre_eV": -1.4, "lower_mark_eV": -2.6, "upper_mark_eV": -0.5}, "Cl 3p": {"electrons_per_atom": 5.4, "centre_eV": -5.87, "lower_mark_eV": -7.1, "upper_mark_eV": -5.6}, "F 2p": {"electrons_per_atom": 5.5, "centre_eV": -7.75, "lower_mark_eV": -8.8, "upper_mark_eV": -6.8}}, "states_at_the_fermi_level_per_eV_per_atom": 1.05, "mean_states_per_eV_per_atom_in_ranges_from_the_fermi_level": {"−1.5 to 0 eV": 0.64, "−0.3 to 0 eV": 0.48, "0 to 0.3 eV": 0.47, "0 to 1.5 eV": 0.29}, "shares_at_the_fermi_level_percent": {"Pu 5f": 96, "F 2p": 1, "Pu 6d": 1, "the rest": 1}, "states_at_the_fermi_level_per_eV_per_atom_of_its_element": {"Pu 6d": 0.045, "Pu 5f": 3.53, "Cl 3p": 0.024, "F 2p": 0.024}}, "structure": {"cell": {"a": 4.163, "c": 23.161}, "sites": [["Pu", "6c", 0, 0, 0.2405], ["Cl", "3a", 0, 0, 0], ["F", "6c", 0, 0, 0.1364], ["F", "6c", 0, 0, 0.4206]], "relaxed_in": "r²SCAN+U (U = 1 eV on Pu)", "starting_structure": "a calculated one from the Alexandria database"}, "ground_state": {"method": "r²SCAN+U", "program": "dft", "energy_above_hull_meV_per_atom": 0, "magnetic_order": "ferromagnetic", "kind_of_order_is_decided_in_this_method": false}, "notes_on_the_results": {"notes": ["Within 1.5 eV of the Fermi level the density of states, per eV and atom and averaged over about 0.1 eV, is highest (1.40) at −1.45 eV. It stays above half of that from −1.83 to −1.32 eV, which reaches beyond those 1.5 eV. Unaveraged, it is under 0.002, as in a gap or a very light band, from about −0.72 to −0.18 eV.", "The remaining notes are on the crystal's structure and ground state.", "The lowest calculated mixture of competing phases rests on the fitted energy of Pu, with which that metal's compounds can be off by 1 eV for each of its atoms. Alloys and other metal-rich compounds of Pu are left out in r²SCAN+U, and one of them might lower the mixture.", "The magnetic order is undecided, since the lowest states are too close to rank with confidence.", "In its magnetic order, a distortion strains the crystal by up to 0.9% and shifts atoms by up to 0.05 Å, which is averaged out in the structure that is given.", "The electrons with a U may settle in several states, and this is the lowest that a search found in this cell.", "The crystal comes out as a metal with its U, which suits insulators: a U favours moments, and an order of charges or orbitals that would open a gap can be missed."]}, "run_times": {"this_property": ["r²SCAN+U single point with density of states (7 atoms, 10×10×10 k-mesh, 19×19×19 k-mesh for the density of states, spin-polarised): 2.0 min on 16 vCPUs (AMD EPYC)."]}}